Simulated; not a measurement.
{"fragment": "HI", "formula": "HI", "covered_by": "CH3*, 7 in the cell, or 6.9 a nm²", "face": "Ru(0001)", "about": "Part of a network of reactions for the thermal atomic layer deposition of Ru on itself. The slab was cut from the crystal at rev-vdW-DF2's lattice (a = 2.711, c = 4.276 Å), and is 6.4 Å thick, with its lowest 50% of atoms held. In rev-vdW-DF2's tests of this slab with Cl, CO and an adatom, a finer k-mesh than the energies' moved an energy of adsorption by up to 0.01 eV (0.5%), a wider cell (where the site was the same) by 0.01 eV (0.6%), and more held layers by 0.07 eV (3.3%), where the percentages are of those energies' mean size.", "method": "Plane-wave PAW DFT in our DFT code. rev-vdW-DF2 made the structures and vibrations, from starts that learned potentials proposed, and r²SCAN+rVV10, optB88-vdW and RPBE are single points on those structures. optB88-vdW is close kin to rev-vdW-DF2, so their agreement shows little. RPBE has no dispersion, so it binds large fragments too weakly, to the slab and to each other. A star marks what is adsorbed. Energies are electronic, with no zero-point energy unless they say so. PET-MAD ran with D3 dispersion. The slab is Ru64, with its lowest 32 atoms held, in a cell of 1.02 nm² by 25 Å, with a dipole correction. Its k-mesh is 2×2 shifted for structures and 3×3 shifted for energies, which are extrapolated from a Gaussian smearing of 0.2 eV. Each energy had a search for lower electronic states. rev-vdW-DF2's also tested for a magnet, and the other methods have spin only where it found one. In a bond or a structure the slab's atoms are marked (s) and the layer's (l), and z is from the slab's highest atom under the layer alone. Atoms count as bonded within 1.22 times the sum of their covalent radii plus 0.1 Å, and hollows of different stacking aren't told apart. Wavenumbers are with the slab held still, so by the reduced mass the stretch of a bond to one of its atoms is too low, by up to about half where that atom is much the lighter. The layer is held still too, so the stretch of a heavy atom's bond to one of its light atoms can be several times too low. The layer's copies are spectators, and whatever the equation names is added to them. Every structure has that same count, which stay whole on the slab but are arranged anew, and its energy is taken against the layer alone, as its own search arranged it, which needn't be the lowest way. What is added can squeeze the spectators into the rest of a small cell, which can cost more than on a wide face at this coverage. Only a metal atom that is added, bare or in a complex, may bond to spectators, and not if one of its ligands is their like. Any other bond to one counts as another species, and so as another step. Whether such a layer would form, or last at a process's temperature, isn't tested here.", "the_layer_alone_in_rev-vdW-DF2": {"copies_by_their_bonds": {"C to 3 Ru": 4, "C to 1 Ru": 2, "C to 2 Ru": 1}}, "known_errors": ["Against 9 binding energies of H, O and small molecules on Ru, Rh and Ir, derived from measurements, the mean absolute error was 0.33 eV (29% of the mean size) in rev-vdW-DF2, 0.49 (43%) in r²SCAN+rVV10, 0.33 (29%) in optB88-vdW and 0.29 (25%) in RPBE. In rev-vdW-DF2, all of them were too strong. RPBE's error is mostly that of NH₃ and two alkanes, which it binds too weakly or not at all. In rev-vdW-DF2, 7 differences between them of over 0.2 eV (0.61 on average) were 25% off, and 100% had the right sign. So rev-vdW-DF2 missed our pass mark (0.2 eV and 25%, with differences under 50% off and 85% right in sign). Trends between faces are barely tested. No measured case had a halogen, a precursor or a large ligand, or was on Mo or a compound.", "That check is of clean faces. Among spectators only two values were checked, water's binding among O on Ru and CO's barrier to burning among O on Rh (with 0.44 of a layer, against the measured 0.5), and the mean absolute error was 0.18 eV (20% of the mean size) in rev-vdW-DF2, 0.33 (37%) in r²SCAN+rVV10, 0.18 (21%) in optB88-vdW and 0.27 (30%) in RPBE. These are too few for a pass.", "A lower arrangement may exist. A fragment that is no step's reactant has seldom had such a start.", "Of 161 random states and tops on covered faces, a search twice as long from another seed found one lower by over 0.1 eV for 29 (18%), by 1.12 eV at most, and only a higher one for 25. It found one for 1 of the 2 that had none.", "In 14 random cases with no spin in the narrower cells, VASP's r²SCAN+rVV10 gave the saddles' heights over their two ends within 0.008 eV of this program's on average (1.0% of their mean size), and 0.04 eV at worst."], "search": "The learned potential PET-MAD relaxed 72 starts, and then 32 changes to the lowest. Some were set aside, as it broke up (16 starts). Another learned potential relaxed the lowest again. DFT relaxed 5 of the proposed structures.", "reaction": "HI(g) → HI*", "its_energy_eV": {"covered": {"rev-vdW-DF2": -0.23, "r²SCAN+rVV10": -0.26, "optB88-vdW": -0.28, "RPBE": 0.07, "range": "0.35 eV, 167% of their mean size (0.05 eV without RPBE)", "signs": "differ, but only by RPBE's"}, "clean": {"rev-vdW-DF2": -0.78, "r²SCAN+rVV10": -0.9, "optB88-vdW": -0.77, "RPBE": -0.17}}, "rise_from_the_clean_face_eV": {"rev-vdW-DF2": 0.55, "r²SCAN+rVV10": 0.64, "optB88-vdW": 0.49, "RPBE": 0.25, "range": "0.39 eV, 81% of their mean size (0.15 eV without RPBE)", "signs": "agree"}, "in_rev-vdW-DF2": {"bonded": "it lies clear of the slab", "bonded_on_the_clean_face": "I to 1 Ru", "bonds_to_the_slab_Å": "none, and the nearest contact is 4.44 Å", "own_bonds_Å": {"I1–H2": 1.64}, "bader_charge_e": -0.01, "bader_charges_e": {"I1": 0.03, "H2": -0.03}, "work_function_eV": {"the_layer_alone": 4.08, "with_it": 4.22}, "wavenumbers_cm-1": "12 18 33 192 236 2122", "to_the_nearest_spectators_Å": ["H2–H(l) 2.17", "I1–H(l) 3.25", "I1–H(l) 3.49"], "structure_Å": "I1 0.00 0.00 5.01; H2 -0.50 -1.31 4.16; H(l) 0.00 -2.72 2.59; H(l) 1.10 -0.75 2.05; H(l) -1.14 1.53 2.08"}, "notes": ["HI* is bound differently on the clean face (I to 1 Ru), so the two faces' values are of unlike states."], "doubts": ["Some of these results are doubtful; see the notes after them."], "notes_on_the_results": {"doubts": ["In rev-vdW-DF2 2 of 3 starts of HI* on the clean face didn't stay as they were. The lowest of those became H* + I*, 2.30 eV below the given state, which may be short-lived."]}, "run_times": ["a search for a fragment's layers with the learned potential PET-MAD (120 atoms): 2,572 s on 16 vCPUs (AMD EPYC).", "anneals by molecular dynamics, and relaxations with a learned potential, and not DFT (92 atoms): 92 s on one shared H100.", "relaxations with a learned potential, and not DFT, 2 runs (92 to 94 atoms): 1 s each on one shared H100.", "rev-vdW-DF2 relaxation of a slab in our DFT code, 9 runs (92 to 94 atoms): 46 to 412 s each on 16 vCPUs (AMD EPYC, Intel Xeon).", "rev-vdW-DF2 single point on a slab in our DFT code, with a search for lower electronic states, 5 runs (92 to 94 atoms): 80 to 648 s each on 16 vCPUs (AMD EPYC, Intel Xeon).", "a search for a fragment's poses with the learned potential PET-MAD (66 atoms): 152 s on 16 vCPUs (AMD EPYC).", "a search for a fragment's poses among spectators with the learned potential PET-MAD (94 atoms): 557 s on 16 vCPUs (Intel Xeon).", "r²SCAN+rVV10 single point on a slab in our DFT code, with a search for lower electronic states, 2 runs (92 to 94 atoms): 213 to 430 s each on 16 vCPUs (AMD EPYC, Intel Xeon).", "optB88-vdW single point on a slab in our DFT code, with a search for lower electronic states, 2 runs (92 to 94 atoms): 91 to 113 s each on 16 vCPUs (AMD EPYC, Intel Xeon).", "RPBE single point on a slab in our DFT code, with a search for lower electronic states, 2 runs (92 to 94 atoms): 60 to 98 s each on 16 vCPUs (AMD EPYC, Intel Xeon).", "rev-vdW-DF2 force constants of an adsorbate by finite differences in our DFT code (94 atoms): 328 s on 16 vCPUs (Intel Xeon)."]}